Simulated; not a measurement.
{"material": "amorphous SiO₂/largely crystalline HfO₂ with an oxide layer of 50% Ba and 50% Sr", "family": "dipole layers between amorphous silica and largely crystalline hafnia", "design": {"dopant": "Ba", "codopant": "Sr", "share": 50}, "added_cations_1e14_per_cm2": {"Ba": 3.63, "Sr": 3.63}, "method": "Learned potentials made this structure. NEP89 quenched the two films, and PET-MAD relaxed them, and then, with every mass set to 25 u, melted the middle of the stack at 5000 K, held it at 3200 K for 4.5 ps, cooled it to 1400 K in 9 ps and then to 100 K, and relaxed it. r²SCAN at 500 eV (PAW, Γ point, dipole correction) then relaxed it for up to 12 steps, towards 0.12 eV/Å. Atoms tagged 0 stayed where the potentials put them, and those tagged 2 moved as one body. The undoped stacks' and crystalline oxides' values were calculated beforehand in the DFT code, with the same PAW files. A threshold shift is the vacuum step of a blank, which is the same stack with a layer of HfO₂, less this stack's.", "check_against_measurements": "This method missed its check: for six elements, differences between mean shifts were 0.32 V off, where 0.25 was allowed and predicting no change gives 0.44. That supports a large change's direction, and not its size. The other quantities are unchecked. No measured shift was compared for Ba. Measured with Sr alone, in other stacks: the most negative of five caps of unknown dose (Kirsch et al., Applied Physics Letters, 2008), whose shifts were 0.25 to 0.6 V in size (Sivasubramani et al., VLSI Symposium 2007).", "limits": "There is no silicon channel, gate metal or fixed charge, and the layer was put at the interface by hand. The potentials have no explicit long-range electrostatics. PET-MAD's energies favour large dipoles more than r²SCAN's do, so it probably exaggerates differences between layers. The slab's free faces can set its gap. The melt's height is fixed by an assumed volume for each oxide, which the added thickness mostly repeats.", "note": "This is one small glass. Its step scatters from glass to glass by 0.6 to 1.2 V, depending on the layer, so only the mean of many is a prediction. A state's shares are as the DFT code divides it among the atoms, and another division would give other shares.", "zero_of_the_shifts": "The blank only adds HfO₂ to HfO₂, which should shift nothing, yet its vacuum step lies 0.26 ± 0.05 V from that of the stack with no layer, for an unknown cause. So the zero of these shifts is unsure by about that much, and those from the blank were mostly more negative than the measured ones.", "threshold_shift_of_all_cells_V": {"mean": -1.174, "standard_error": 0.09, "cells": 127, "mean_from_the_stack_with_no_layer": -0.912}, "r2SCAN": {"vacuum_step_hafnia_less_silica_eV": -0.487, "slab_gap_eV": 3.737, "highest_filled_state_shares": {"O": 0.94, "Si": 0.03, "Hf": 0.0, "Sr": 0.0, "Ba": 0.02}, "lowest_empty_state_shares": {"O": 0.4, "Si": 0.0, "Hf": 0.6, "Sr": 0.0, "Ba": 0.0}, "threshold_shift_V": -1.458, "largest_force_left_eV_per_angstrom": 0.115, "dopants": {"Ba": {"effective_coordination_number": 5.58, "oxygen_bond_angstrom": 2.72, "share_of_its_oxygens_on_Si": 0.74, "share_of_its_oxygens_on_Hf": 0.37}, "Sr": {"effective_coordination_number": 5.4, "oxygen_bond_angstrom": 2.537, "share_of_its_oxygens_on_Si": 0.45, "share_of_its_oxygens_on_Hf": 0.65}}, "Si_O_Si_bridges": 40, "oxygens_on_one_Si": 16, "O_O_bonds": 0}, "structure_from_the_learned_potentials": {"cell_angstrom": [10.5, 10.5, 30.0], "elements": "O O O O O Si Si O Si Si Si Si O O O O O O Si O O O Si O Si Si O Si Si O O O O O O Si O O O O Si O O O O Si Si Si O O O Si Si Si O O O O O O O Si O O O Si O O Si Si O O Hf Hf O Hf Hf O Hf O O O O O Hf O O O O Hf O O Hf Hf Hf Hf Hf O Hf O O Hf Hf O O O O O O O O Hf O O Hf O Hf O O O O O Hf O O Hf O O O O O Hf O O O O Hf O Hf O O O Hf O O Sr Ba Sr O Ba Sr Sr O O Ba O Ba O O O", "tags": "1110001010101101001111000100110001011100111010110101001111011100011100002121211222111211111221211111222121112222222222212111111221222111211212221111111111111111", "positions_angstrom": [[7.799, 2.42, 11.521], [0.918, 5.872, 11.391], [6.976, 0.562, 9.913], [3.056, 2.138, 5.587], [9.836, 2.84, 7.88], [6.588, 8.017, 8.837], [1.044, 6.379, 13.004], [6.633, 6.939, 7.633], [2.58, 8.248, 9.598], [5.746, 5.693, 7.145], [6.528, 3.461, 11.448], [9.728, 3.36, 6.326], [0.525, 1.826, 9.975], [2.183, 0.957, 17.164], [7.892, 8.933, 8.682], [1.377, 0.072, 14.724], [4.562, 0.267, 6.755], [6.863, 2.815, 7.82], [7.645, 6.368, 11.096], [1.979, 10.481, 11.265], [8.959, 10.358, 10.94], [3.457, 8.114, 10.912], [1.737, 2.535, 6.421], [1.404, 1.349, 7.497], [3.181, 6.99, 7.0], [0.178, 6.578, 10.112], [0.522, 5.616, 8.829], [4.098, 9.515, 7.621], [3.759, 8.331, 17.067], [2.173, 7.53, 13.114], [2.936, 9.624, 8.773], [5.341, 8.984, 8.51], [10.031, 4.957, 6.451], [6.829, 0.277, 12.712], [1.696, 6.51, 6.599], [1.253, 1.372, 11.435], [0.984, 7.955, 9.758], [8.319, 7.521, 15.129], [3.284, 7.019, 8.635], [5.412, 4.876, 8.506], [2.646, 0.428, 15.674], [0.115, 1.291, 12.651], [7.19, 4.839, 10.877], [1.871, 3.975, 7.19], [5.699, 3.452, 12.784], [6.883, 3.196, 6.225], [8.737, 6.522, 13.966], [0.17, 1.184, 14.287], [3.531, 8.483, 6.498], [10.156, 7.143, 13.361], [0.426, 2.668, 5.465], [3.657, 7.334, 12.39], [5.512, 3.273, 8.62], [0.095, 1.511, 8.453], [9.1, 6.667, 10.375], [7.702, 6.658, 12.676], [2.353, 2.573, 11.723], [1.292, 5.2, 14.027], [6.562, 4.777, 6.096], [3.38, 9.487, 15.945], [4.74, 8.248, 13.095], [8.361, 10.29, 9.403], [9.449, 0.382, 8.355], [4.343, 6.039, 6.42], [8.344, 2.953, 5.618], [7.67, 0.783, 11.479], [5.449, 2.976, 10.203], [3.78, 5.751, 12.104], [0.892, 5.282, 7.291], [4.426, 1.811, 6.378], [4.299, 2.592, 7.801], [5.72, 2.302, 5.53], [7.4, 1.844, 24.105], [9.479, 5.556, 18.822], [2.147, 0.7, 24.524], [0.2, 8.346, 20.232], [3.899, 1.85, 24.104], [5.552, 9.683, 20.835], [0.249, 3.05, 20.445], [2.144, 5.954, 24.532], [0.396, 3.103, 22.526], [9.147, 8.393, 24.474], [5.579, 4.394, 20.912], [9.166, 9.52, 20.92], [2.112, 0.08, 19.043], [5.651, 0.7, 24.528], [3.553, 1.621, 15.087], [3.727, 3.996, 18.595], [5.18, 1.41, 17.333], [4.019, 3.162, 20.412], [6.007, 2.109, 19.96], [0.394, 5.629, 22.717], [3.894, 7.104, 24.102], [4.124, 8.033, 20.385], [9.147, 9.761, 22.995], [3.809, 2.862, 16.838], [7.404, 8.661, 20.23], [0.515, 9.363, 18.528], [7.453, 3.475, 20.35], [0.741, 6.53, 19.639], [9.144, 5.952, 24.535], [0.396, 1.846, 24.105], [5.648, 9.765, 22.999], [2.536, 7.259, 17.124], [5.646, 5.956, 24.531], [2.18, 3.928, 20.908], [7.22, 9.977, 18.733], [0.5, 4.136, 18.832], [7.399, 0.378, 22.707], [5.646, 3.142, 24.479], [9.148, 3.138, 24.487], [2.146, 9.767, 22.996], [2.143, 8.395, 24.468], [0.396, 8.355, 22.515], [7.397, 7.101, 24.104], [0.396, 0.382, 22.709], [9.146, 4.511, 23.012], [7.406, 3.101, 22.526], [5.643, 8.396, 24.474], [8.843, 7.405, 19.454], [3.897, 8.356, 22.516], [9.271, 3.276, 16.652], [0.139, 4.272, 15.708], [3.42, 6.481, 19.478], [3.876, 9.219, 18.555], [5.493, 0.474, 19.016], [0.01, 5.947, 17.104], [7.401, 8.35, 22.518], [3.896, 5.628, 22.719], [2.115, 4.212, 16.596], [3.9, 0.382, 22.712], [5.647, 4.516, 23.009], [2.148, 3.141, 24.479], [5.189, 7.737, 16.78], [9.239, 4.564, 20.885], [3.624, 1.245, 19.783], [0.395, 7.103, 24.101], [9.003, 5.003, 14.452], [2.034, 5.535, 18.263], [9.145, 0.695, 24.525], [8.905, 2.212, 19.896], [7.399, 5.628, 22.718], [2.144, 4.514, 23.008], [3.898, 3.104, 22.522], [0.852, 1.354, 19.697], [3.328, 3.786, 13.734], [7.3, 2.927, 14.905], [9.448, 1.145, 17.798], [5.037, 4.003, 15.97], [6.372, 9.081, 14.784], [2.852, 4.44, 10.351], [5.582, 5.719, 18.054], [7.645, 4.705, 18.769], [5.931, 7.3, 19.972], [0.26, 8.335, 15.89], [6.582, 7.333, 10.301], [4.359, 0.122, 11.567], [0.759, 2.608, 14.772], [9.373, 0.676, 15.1], [2.148, 9.238, 20.71]]}, "structure_after_r2SCAN": {"cell_angstrom": [10.5, 10.5, 30.0], "elements": "O O O O O Si Si O Si Si Si Si O O O O O O Si O O O Si O Si Si O Si Si O O O O O O Si O O O O Si O O O O Si Si Si O O O Si Si Si O O O O O O O Si O O O Si O O Si Si O O Hf Hf O Hf Hf O Hf O O O O O Hf O O O O Hf O O Hf Hf Hf Hf Hf O Hf O O Hf Hf O O O O O O O O Hf O O Hf O Hf O O O O O Hf O O Hf O O O O O Hf O O O O Hf O Hf O O O Hf O O Sr Ba Sr O Ba Sr Sr O O Ba O Ba O O O", "tags": "1110001010101101001111000100110001011100111010110101001111011100011100002121211222111211111221211111222121112222222222212111111221222111211212221111111111111111", "positions_angstrom": [[7.921, 2.451, 11.403], [1.017, 5.892, 11.299], [6.997, 0.56, 9.912], [3.056, 2.138, 5.587], [9.836, 2.84, 7.88], [6.588, 8.017, 8.837], [1.157, 6.319, 12.914], [6.633, 6.939, 7.633], [2.591, 8.276, 9.604], [5.746, 5.693, 7.145], [6.642, 3.482, 11.376], [9.728, 3.36, 6.326], [0.544, 1.87, 9.949], [2.622, 0.995, 16.845], [7.892, 8.933, 8.682], [1.764, 0.032, 14.425], [4.562, 0.267, 6.755], [6.863, 2.815, 7.82], [7.698, 6.383, 11.078], [2.024, 10.476, 11.137], [8.992, 10.346, 10.921], [3.477, 8.148, 10.904], [1.737, 2.535, 6.421], [1.404, 1.349, 7.497], [3.181, 6.99, 7.0], [0.21, 6.614, 10.082], [0.522, 5.616, 8.829], [4.098, 9.515, 7.621], [4.086, 8.364, 16.755], [2.297, 7.451, 13.11], [2.936, 9.624, 8.773], [5.341, 8.984, 8.51], [10.031, 4.957, 6.451], [6.947, 0.386, 12.724], [1.696, 6.51, 6.599], [1.338, 1.383, 11.346], [0.991, 7.99, 9.719], [8.509, 7.356, 15.135], [3.284, 7.019, 8.635], [5.412, 4.876, 8.506], [3.033, 0.443, 15.357], [0.228, 1.296, 12.574], [7.275, 4.86, 10.786], [1.871, 3.975, 7.19], [5.877, 3.482, 12.741], [6.883, 3.196, 6.225], [8.879, 6.401, 13.921], [0.458, 1.088, 14.178], [3.531, 8.483, 6.498], [10.268, 7.067, 13.285], [0.426, 2.668, 5.465], [3.761, 7.311, 12.317], [5.512, 3.273, 8.62], [0.095, 1.511, 8.453], [9.143, 6.715, 10.363], [7.789, 6.631, 12.671], [2.471, 2.551, 11.62], [1.403, 5.057, 13.819], [6.562, 4.777, 6.096], [3.81, 9.528, 15.617], [4.869, 8.201, 13.008], [8.369, 10.279, 9.398], [9.449, 0.382, 8.355], [4.343, 6.039, 6.42], [8.344, 2.953, 5.618], [7.741, 0.824, 11.438], [5.505, 2.98, 10.198], [3.88, 5.746, 11.95], [0.892, 5.282, 7.291], [4.426, 1.811, 6.378], [4.299, 2.592, 7.801], [5.72, 2.302, 5.53], [7.795, 1.969, 23.752], [9.838, 5.678, 18.536], [2.542, 0.826, 24.172], [0.589, 8.44, 19.919], [4.295, 1.976, 23.752], [5.944, 9.802, 20.477], [0.636, 3.146, 20.102], [2.54, 6.079, 24.18], [0.792, 3.229, 22.173], [9.542, 8.519, 24.121], [5.967, 4.494, 20.56], [9.558, 9.65, 20.565], [2.495, 0.163, 18.73], [6.047, 0.826, 24.175], [3.914, 1.631, 14.727], [4.094, 4.08, 18.271], [5.583, 1.471, 16.959], [4.41, 3.255, 20.081], [6.402, 2.222, 19.565], [0.79, 5.755, 22.365], [4.29, 7.229, 23.749], [4.525, 8.118, 20.041], [9.543, 9.887, 22.643], [4.109, 2.894, 16.575], [7.792, 8.78, 19.9], [0.901, 9.453, 18.215], [7.84, 3.571, 20.015], [1.124, 6.637, 19.293], [9.54, 6.077, 24.182], [0.792, 1.972, 23.752], [6.044, 9.89, 22.647], [2.831, 7.333, 16.793], [6.042, 6.082, 24.179], [2.575, 4.06, 20.552], [7.614, 10.085, 18.382], [0.854, 4.226, 18.487], [7.795, 0.504, 22.354], [6.042, 3.268, 24.127], [9.543, 3.264, 24.135], [2.542, 9.893, 22.643], [2.539, 8.52, 24.115], [0.792, 8.481, 22.162], [7.793, 7.226, 23.752], [0.792, 0.507, 22.357], [9.542, 4.636, 22.66], [7.802, 3.227, 22.173], [6.039, 8.522, 24.121], [9.232, 7.535, 19.131], [4.293, 8.481, 22.163], [9.508, 3.145, 16.458], [0.356, 4.184, 15.546], [3.808, 6.582, 19.124], [4.231, 9.28, 18.218], [5.876, 0.574, 18.664], [0.305, 5.959, 16.774], [7.797, 8.476, 22.165], [4.291, 5.754, 22.366], [2.437, 4.221, 16.304], [4.296, 0.507, 22.359], [6.042, 4.642, 22.657], [2.544, 3.267, 24.127], [5.501, 7.722, 16.498], [9.628, 4.689, 20.537], [4.018, 1.347, 19.421], [0.791, 7.228, 23.749], [9.163, 4.864, 14.304], [2.4, 5.602, 17.946], [9.541, 0.821, 24.173], [9.296, 2.289, 19.674], [7.794, 5.753, 22.366], [2.54, 4.64, 22.656], [4.294, 3.229, 22.17], [1.249, 1.467, 19.333], [3.578, 3.891, 13.608], [7.455, 2.773, 14.798], [9.72, 1.037, 17.642], [5.309, 4.049, 15.699], [6.684, 8.978, 14.559], [2.855, 4.432, 10.238], [5.957, 5.755, 17.742], [8.026, 4.797, 18.443], [6.328, 7.406, 19.647], [0.485, 8.381, 15.647], [6.616, 7.347, 10.311], [4.347, 0.179, 11.815], [1.042, 2.486, 14.709], [9.754, 0.43, 15.022], [2.533, 9.35, 20.387]]}, "run_times": ["melt and quench of 2 cells with the learned potential PET-MAD, 64 runs (160 atoms): 2,020 to 5,320 s each on 4 vCPUs (AMD EPYC, Intel Xeon).", "r²SCAN relaxation, 127 runs (160 atoms): 115 to 1,219 s each on 16 vCPUs (AMD EPYC, Intel Xeon).", "HSE06 single point, 4 runs (160 atoms): 393 to 486 s each on 16 vCPUs (AMD EPYC)."]}